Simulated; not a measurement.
{"formula": "Li4Ca3Ge2N6", "space_group": "C2/m", "property": "band gap", "method": {"name": "HSE06, without phonons or spin–orbit coupling, but for the values that name the coupling", "program": "dft", "known_error": "In our tests on 150 semiconductors to which it gave 1 to 4 eV, HSE06 missed the measured gap by 0.3 eV on average, and was up to about 1 eV too narrow in ionic ones."}, "notes": ["HSE06's band edges were sought on its k-mesh, at points where the ground state's bands lie at or near their edges, and where its own levels pointed to a narrower gap. So a place that symmetry doesn't fix is usually taken from those bands, and is only rough.", "Coordinates of k are in the reciprocal axes of the conventional cell."], "values": {"band_gap_eV": 3.82, "gap_type": "indirect", "valence_top_at": "near k = (0.33, 1, −0.49)", "conduction_bottom_at": "zone-boundary point k = (0, 1, 0)", "least_direct_gap_eV": 3.93, "least_direct_gap_at": "Γ", "band_gap_with_spin_orbit_eV": 3.82}, "structure": {"cell": {"a": 5.809, "b": 10.098, "c": 6.052, "beta": 91.64}, "sites": [["Li", "8j", 0.1392, 0.3211, 0.875], ["Ca", "2a", 0, 0, 0], ["Ca", "4h", 0, 0.1789, 0.5], ["Ge", "4i", 0.3823, 0, 0.6779], ["N", "4i", 0.2871, 0, 0.3573], ["N", "8j", 0.2183, 0.3459, 0.2031]], "relaxed_in": "r²SCAN", "starting_structure": "a calculated one from the Open Quantum Materials Database"}, "ground_state": {"method": "r²SCAN", "program": "dft", "energy_above_hull_meV_per_atom": 0, "band_gap_eV": 3.04, "magnetic_order": "none"}, "notes_on_the_results": {"notes": ["Spin–orbit coupling doesn't change the gap in r²SCAN on this structure, and so is taken not to change HSE06's."]}, "run_times": {"this_property": ["HSE06 single point with band energies (15 atoms, 36 k-points, bands at 4 k-points): 16 s on 16 vCPUs (AMD EPYC).", "r²SCAN+SOC single point with band energies (15 atoms, 60 k-points, with a search for the band edges over many further k-points): 32 s on 16 vCPUs (Intel Xeon).", "Together these used 13 vCPU-minutes.", "Of these, the runs added for a study of the band edges with spin–orbit coupling (methods run: r²SCAN+SOC) used 8.5 vCPU-minutes.", "A calculation may also rest on runs that weren't added for it."]}}